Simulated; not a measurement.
{"formula": "Ag4CuF6", "space_group": "P4/mnc", "property": "orbital make-up of the electronic states", "method": {"name": "r²SCAN+U (U = 3 eV on Cu), with Löwdin's projections of the states", "program": "our DFT code", "known_error": "In our tests on eleven compounds of Cr to Ni, VASP's U, which acts on other orbitals than our DFT code's, gave the d states 1 to 9 points more of the valence edge, in one made the lowest empty state another band's, and moved the d states' centre up by up to 0.4 eV and the anion's p down by up to 0.6 in the five where those were compared, while another choice of orbitals often changes a share by 10 to 60% of itself."}, "notes": ["Our DFT code projects the states on free atoms' orbitals, made orthogonal by Löwdin's method, and our own script averages over energy, so counts and shares are approximate.", "A shell's centre is the mean energy of the middle 80% of its filled states, over all its element's atoms, and its marks are the means around their 10% and 90% points. Its count includes its share of the bonds, so a formally empty shell has one too.", "What a shell has below the lowest energy that is counted, as in the 2s bands of N, O and F, is left out, so its count can be short.", "Energies are from the valence-band top, and states are counted down to −12 eV. A shell may have gaps between its marks, so its centre is a mean and needn't be a level. Weight in a distant band can pull a mark far out, and the centre too.", "The U lowers the filled states of the shell that it acts on and raises the empty ones, so these figures depend on its size.", "The shares of the highest filled and the lowest empty state are means over any states that are degenerate with them. Those within 0.3 eV can differ, since a flatter band nearby can outweigh that state.", "The remaining notes are on the crystal's structure and ground state.", "In our tests on five chlorides and bromides, the gap in r²SCAN with a U was up to 1.5 eV too narrow. We have tested no fluoride, whose gap may be several eV too narrow.", "r²SCAN+U can choose the wrong magnetic order, or give one to a crystal that really has none.", "Where Cu is beyond divalent, the gap and the moments can be false: r²SCAN with a U gave both to LaCuO₃, whose films are paramagnetic metals (Wang et al., arXiv:2504.07369, 2025)."], "caution": "Some of these results are doubtful; see the notes after them.", "values": {"filled_shells": {"Ag 4d": {"electrons_per_atom": 9.9, "centre_eV": -0.96, "lower_mark_eV": -2.8, "upper_mark_eV": -0.2}, "Cu 3d": {"electrons_per_atom": 9.1, "centre_eV": -3.69, "lower_mark_eV": -5.8, "upper_mark_eV": -1.5}, "F 2p": {"electrons_per_atom": 5.7, "centre_eV": -3.55, "lower_mark_eV": -5.1, "upper_mark_eV": -0.9}}, "shares_within_0.3_eV_of_the_valence_band_top_percent": {"Ag 4d": 77, "F 2p": 23, "the rest": 1}, "shares_within_0.3_eV_of_the_conduction_band_bottom_percent": {"Cu 3d": 6, "F 2p": 6, "Ag 4d": 4, "the rest": 83}, "shares_of_the_highest_filled_state_percent": {"Ag 4d": 70, "F 2p": 30}, "shares_of_the_lowest_empty_state_percent": {"Cu 3d": 6, "Ag 4d": 5, "F 2p": 4, "the rest": 85}, "other_spins_edge_below_the_valence_band_top_eV": 0.01, "other_spins_edge_above_the_conduction_band_bottom_eV": 0.11, "top_and_bottom_have_opposite_spins": false}, "structure": {"cell": {"a": 6.659, "c": 6.789}, "sites": [["Ag", "8g", 0.1484, 0.6484, 0.25], ["Cu", "2a", 0, 0, 0], ["F", "4e", 0, 0, 0.2749], ["F", "8h", 0.1113, 0.2986, 0]], "relaxed_in": "r²SCAN+U (U = 3 eV on Cu)", "starting_structure": "a calculated one from the Alexandria database"}, "ground_state": {"method": "r²SCAN+U", "program": "our DFT code", "energy_above_hull_meV_per_atom": 50, "magnetic_order": "ferromagnetic", "kind_of_order_is_decided_in_this_method": false}, "notes_on_the_results": {"notes": ["The rest of the states lies in shells that aren't named, such as most elements' outer s, or in no orbital, as between the atoms. At the conduction-band bottom it is so large that the named shells are a poor description. Most metals' empty p shells aren't projected on, so their neighbours' counts and shares take in part of that weight.", "The remaining notes are on the crystal's structure and ground state.", "The magnetic order is undecided, since the lowest states are too close to rank with confidence.", "The gap depends on the order: in r²SCAN+U and on the same k-points, another state, with opposed spins and no net moment, has a gap that is 0.06 eV wider.", "The electrons with a U may settle in several states, and this is the lowest that a search found in this cell."]}, "run_times": {"this_property": ["Our DFT code, r²SCAN+U single point with density of states (22 atoms, 4×4×4 k-mesh, 648-point k-mesh for the density of states, spin-polarised): 46 s on 16 vCPUs (AMD EPYC)."]}}